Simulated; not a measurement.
{"formula": "Au8InGe2", "space_group": "C2/m", "property": "Mössbauer parameters", "of": {"nucleus": "197Au"}, "method": {"name": "r²SCAN", "program": "dft", "known_error": "Those of linear gold(I) were 11 to 38% too small, and those of square-planar gold(III) up to 1.9 mm/s off, most of all where the measured one is near zero."}, "notes": ["Spin–orbit coupling is left out, which can move the gradients at and beside Au and In. In our tests it moved some heavy elements' by next to nothing, and Bi's in Bi₂Se₃ by over half.", "Where the asymmetry is near 1, the signs and Vzz's axis say little."], "caution": "Some of these results are doubtful; see the notes after them.", "values": {"sites": {"Au1": {"isomer_shift_mm_per_s": null, "quadrupole_splitting_mm_per_s": 0.55, "Vzz_1e21_V_per_m2": 5.0, "asymmetry": 0.42, "Vzz_axis": "along b"}, "Au2": {"isomer_shift_mm_per_s": null, "quadrupole_splitting_mm_per_s": -0.52, "Vzz_1e21_V_per_m2": -4.3, "asymmetry": 0.96, "Vzz_axis": "towards a neighbouring Au"}, "Au3": {"isomer_shift_mm_per_s": null, "quadrupole_splitting_mm_per_s": -1.3, "Vzz_1e21_V_per_m2": -12.3, "asymmetry": 0.04, "Vzz_axis": "at 27° to its shortest bond (to Ge)"}, "Au4": {"isomer_shift_mm_per_s": null, "quadrupole_splitting_mm_per_s": -1.33, "Vzz_1e21_V_per_m2": -12.5, "asymmetry": 0.13, "Vzz_axis": "towards a neighbouring Au"}}}, "structure": {"cell": {"a": 18.298, "b": 3.467, "c": 6.751, "beta": 109.69}, "sites": [["Au", "4i", 0.0867, 0, 0.4222], ["Au", "4i", 0.1892, 0, 0.8695], ["Au", "4i", 0.3541, 0, 0.8462], ["Au", "4i", 0.4516, 0, 0.2762], ["In", "2a", 0, 0, 0], ["Ge", "4i", 0.2946, 0, 0.4114]], "relaxed_in": "r²SCAN", "starting_structure": "a calculated one from the Alexandria database"}, "ground_state": {"method": "r²SCAN", "program": "dft", "energy_above_hull_meV_per_atom": 94, "magnetic_order": "none"}, "notes_on_the_results": {"notes": ["The parameters are for atoms at rest. Velocities are for the γ ray of 77.3 keV. The splitting has the sign of eQVzz, for the ground level's tabulated quadrupole moment Q of +547 mb (Stone, IAEA, INDC(NDS)-0833, 2021). A site's number counts its element's sites in the structure's order.", "At Au1 the isomer shift comes out as +1.21 mm/s.", "At Au1, a coarser mesh of k-points changes the quadrupole splitting by 0.05 mm/s.", "At Au2 the isomer shift comes out as +0.38 mm/s.", "At Au2, a coarser mesh of k-points changes the quadrupole splitting by 0.02 mm/s.", "At Au3 the isomer shift comes out as +0.39 mm/s.", "At Au4 the isomer shift comes out as +0.31 mm/s.", "By Löwdin's projections in the DFT code, Au1's d orbitals hold 9.68 electrons, and dxy + dx²−y² − (dxz + dyz)/2 − dz² is 0.00, with z along the axis of Vzz; Au3's d orbitals hold 9.72 electrons, and dxy + dx²−y² − (dxz + dyz)/2 − dz² is +0.02, with z along the axis of Vzz; Au4's d orbitals hold 9.74 electrons, and dxy + dx²−y² − (dxz + dyz)/2 − dz² is −0.01, with z along the axis of Vzz. These counts move charge from anions to cations, so they compare only between sites with like neighbours, and to about 0.03 electron. A positive imbalance makes Vzz more positive, but uneven p orbitals, which aren't counted, often outweigh it.", "The isomer shift is against a source in Pt, from the density at the nucleus by a straight line that is fitted to the measured shifts of 12 sites. It misses those by nearly a fifth of their range, so the shift isn't given as a value.", "The remaining notes are on the crystal's structure and ground state.", "Started from a learned potential's guess instead, DFT relaxes the crystal into another form, with space group C2/m and 20.03 Å³ per atom, which is 17 meV per atom lower, and which the energy above the hull doesn't count."]}, "run_times": {"this_property": ["r²SCAN single point with electric field gradients (11 atoms, 864 k-points): 25 s on 16 vCPUs (Intel Xeon).", "r²SCAN single point with electric field gradients on a coarser k-mesh as a check (11 atoms, 480 k-points): 54 s on 4 vCPUs (Intel Xeon).", "r²SCAN single point (11 atoms, 480 k-points): 26 s on 16 vCPUs (Intel Xeon).", "Together these used 17 vCPU-minutes."]}}